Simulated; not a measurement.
{"formula": "MgNb2Ir3Sb3", "space_group": "Cc", "property": "spin–orbit splittings at the band edges", "method": {"name": "r²SCAN with spin–orbit coupling", "program": "dft", "known_error": "In our tests on 11 semiconductors with no atom heavier than tellurium, r²SCAN's split-off energies were typically 5% under the measured ones (in Carrier and Wei, arXiv:cond-mat/0403409), while its gaps are usually too narrow, and its spin splittings have had only one test against measurement (Sakano et al., arXiv:1205.3005)."}, "notes": ["The bands, and so the gap, were made self-consistent with spin–orbit coupling, with no atom moved.", "Coordinates of k are in the reciprocal axes of the conventional cell."], "caution": "The crystal's structure or ground state is in some doubt; see the notes after the results.", "structure": {"cell": {"a": 7.61, "b": 13.176, "c": 7.618, "beta": 109.52}, "sites": [["Mg", "4a", 0, 0.0856, 0], ["Nb", "4a", 0.0024, 0.2514, 0.505], ["Nb", "4a", 0.0046, 0.4169, 0.005], ["Ir", "4a", 0.3649, 0.407, 0.1148], ["Ir", "4a", 0.3722, 0.2408, 0.6367], ["Ir", "4a", 0.3953, 0.0833, 0.1361], ["Sb", "4a", 0.2417, 0.0776, 0.7562], ["Sb", "4a", 0.2506, 0.247, 0.2576], ["Sb", "4a", 0.2654, 0.4198, 0.7484]], "relaxed_in": "r²SCAN", "starting_structure": "a calculated one from the Open Quantum Materials Database"}, "values": {"r²SCAN_gap_without_the_coupling_eV": 0.79, "r²SCAN_gap_with_the_coupling_eV": 0.7, "valence_top_at": "near k = (0.63, 0.02, −0.04)", "conduction_bottom_at": "zone-boundary point k = (0, 1, 0)", "valence_spin_splitting_meV": 60, "conduction_spin_splitting_meV": 0, "conduction_spin_splitting_coefficient_α_eV_Å": 0.08}, "ground_state": {"method": "r²SCAN", "program": "dft", "energy_above_hull_meV_per_atom": 0, "magnetic_order": "none"}, "notes_on_the_results": {"notes": ["Without the coupling, neither edge is a threefold level that lies clear of the other bands, so no split-off energy is given.", "Spins at the valence edge: the band's two branches lie 60 meV apart. The edge is a valley away from the k-points at which time reversal makes them meet, so it has no linear coefficient. Of such points the band comes nearest to the edge at the zone-boundary point k = (0.5, 0.5, 0), 50 meV lower, near which its branches part by 2αk, with α of 0.28 eV Å roughly along [1 0 1], 0.21 roughly along [2 −1 −2], and 0.07 at right angles to both.", "Spins at the conduction edge: the band's two branches lie within 1 meV of each other. Near the zone-boundary point k = (0, 1, 0) they part by 2αk, with a linear coefficient α of 0.08 eV Å roughly across [2 0 3] and next to nothing along it. The spins circle round the point at right angles to k, in Rashba's pattern. Their component along any one axis makes up at most 51% of their squared length, with each direction of k weighted by its splitting squared. Rashba's pattern makes up 94% of the spins' squared length, with the same weights.", "The remaining notes are on the crystal's structure and ground state.", "Without spin–orbit coupling, a narrow gap in r²SCAN of a compound of Sb, Te, Hg or Tl can be too wide as well as too narrow."]}, "run_times": {"this_property": ["r²SCAN+SOC single point with band energies (18 atoms, 36 k-points, with a search for the band edges over many further k-points): 2.1 min on 16 vCPUs (AMD EPYC)."]}}